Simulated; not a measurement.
{"formula": "CdBrF", "space_group": "P2_1/m", "property": "effective masses", "method": {"name": "r²SCAN+rVV10 without spin–orbit coupling or phonons, as the bare bands' conductivity masses, averaged over each edge's carriers at 300 K", "program": "The DFT code and BoltzTraP2 26.3.1", "known_error": "In our tests against HSE06 with spin–orbit coupling, r²SCAN's mean masses were 8% off for the electrons of 12 semiconductors and 13% off for the holes of nine, which were mostly too light."}, "notes": ["The layers lie in the ab plane.", "A carrier's mass is the harmonic mean over directions.", "The distance to the next band is the least at one k-point, among the states within 0.1 eV of the edge.", "The remaining notes are on the crystal's structure and ground state.", "The gap of a halide in r²SCAN+rVV10 is typically 25 to 35% too narrow, by our tests."], "structure": {"cell": {"a": 6.215, "b": 3.78, "c": 6.315, "beta": 114.61}, "sites": [["Cd", "2e", 0.2349, 0.25, 0.4841], ["Br", "2e", 0.6945, 0.25, 0.8018], ["F", "2e", 0.8436, 0.25, 0.3625]], "relaxed_in": "r²SCAN+rVV10", "starting_structure": "a calculated one from the Alexandria database"}, "values": {"electron_mass_mₑ": 0.36, "electron_masses_by_direction_mₑ": {"normal to the bc plane": 0.33, "along b": 0.37, "along c": 0.39}, "electron_mass_within_layers_mₑ": 0.35, "electron_density_of_states_mass_mₑ": 0.35, "effective_density_of_conduction_states_at_300_K_per_cm3": 5.3e+18, "conduction_bottom_at": "Γ", "distance_to_the_next_conduction_band_eV": 2.28, "hole_mass_mₑ": 1.2, "hole_masses_by_direction_mₑ": {"along b": 0.43, "at 5° from [101]": 4.5, "at 6° from [10−1]": 33}, "hole_mass_within_layers_mₑ": 0.84, "hole_density_of_states_mass_mₑ": 3.1, "effective_density_of_valence_states_at_300_K_per_cm3": 1.4e+20, "valence_top_at": "Γ", "distance_to_the_next_valence_band_eV": 0.15}, "ground_state": {"method": "r²SCAN+rVV10", "program": "dft", "energy_above_hull_meV_per_atom": 69, "magnetic_order": "none"}, "run_times": {"this_property": ["r²SCAN+rVV10 single point with band energies (6 atoms, 72 k-points, bands at 115 k-points): 6 s on 4 vCPUs (AMD EPYC).", "r²SCAN+rVV10 single point with band energies, 4 runs (6 atoms, 72 k-points): from 5 s (bands at 253 k-points) to 6 s (bands at 270 k-points) on 16 vCPUs, summing to 21 s.", "BoltzTraP2, band interpolation and Boltzmann transport (6 atoms, 4 bands, 606 irreducible k-points): 8 s on 4 vCPUs (AMD EPYC).", "Together these used 6.5 vCPU-minutes."]}}